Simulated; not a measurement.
{"formula": "SrAs2", "space_group": "P2_1/m", "property": "band gap", "method": {"name": "HSE06, without phonons or spin–orbit coupling", "program": "dft", "known_error": "In our tests HSE06 closed several narrow gaps, of up to 0.3 eV, and an optical one of 0.75 eV. A zero can also be false where the real crystal has a lower symmetry."}, "caution": "The crystal's structure or ground state is in some doubt; see the notes after the results.", "values": {"band_gap_eV": 0.0}, "structure": {"cell": {"a": 4.618, "b": 3.849, "c": 8.712, "beta": 98.99}, "sites": [["Sr", "2e", 0.0999, 0.25, 0.2227], ["As", "2e", 0.4412, 0.25, 0.9057], ["As", "2e", 0.6645, 0.25, 0.4794]], "relaxed_in": "r²SCAN+rVV10", "starting_structure": "a calculated one, made by putting other elements into a structure from the Materials Project or the Crystallography Open Database and relaxing it with the learned potential PET-OMat"}, "ground_state": {"method": "r²SCAN+rVV10", "program": "dft", "energy_above_hull_meV_per_atom": 23, "band_gap_eV": 0.0, "magnetic_order": "none"}, "notes_on_the_results": {"notes": ["The valence and conduction bands overlap, by at least 0.04 eV.", "The remaining notes are on the crystal's structure and ground state.", "The ground state's bands, in r²SCAN+rVV10, touch or overlap only slightly, and that functional can close a real gap."]}, "run_times": {"this_property": ["HSE06 single point with band energies (6 atoms, 96 k-points, bands at 8 k-points): 18 s on 16 vCPUs (AMD EPYC)."]}}